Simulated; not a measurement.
{"series": "The resistivity of Ru paired with a vacancy or a displaced atom in conductors for wiring", "what_changes": "the conductor, and the pair", "about": "These values are gathered from the members' own records, and the series may have further members that aren't given here. A pair of members is compared in the methods that have both. The methods disagree on it if two put it in opposite orders, each by more than any stated margin, and it's otherwise too close to tell if one is within that margin. Signs are counted likewise. A percentage is null where the mean size is within the margin. Agreement between methods doesn't show that they're right.", "quantities": [{"quantity": "the added resistivity in the dilute limit, in µΩ·cm per at.%, as a mean over directions", "methods_and_checks": ["The cold residual resistivity of a lone relaxed defect, by plane-wave PAW DFT, with no spin–orbit coupling. This method passed its lab check on elemental metals. The main method differed from the measured residual resistivities of 67 solutes and vacancies, in 12 elemental metals, by 30% on average, where our limit for passing is 35%. The 6 vacancies were off by a factor of 1.6 on average (5 too high), and the 12 solutes in cobalt by a factor of 1.6 on average (11 too low). The worst was a magnetic solute, too low by a factor of 4.9 in r²SCAN, but within a quarter in three other functionals. The main method differed from 6 less certain values, among them Ru's only two, by a factor of 2.3 on average. We found no measurement for Rh, Ir or a compound."], "members": [{"member": "Ni2Al3: Ru in a hole 2.4 Å from a vacancy on the Al site 1a", "r²SCAN": 32.9, "PBEsol": 29.1, "RPBE": 30.0, "LAK": 34.5}, {"member": "Ni2Al3: Ru in a hole 2.4 Å from a vacancy on the Al site 2d", "r²SCAN": 27.8, "PBEsol": 25.4, "RPBE": 26.2, "LAK": 27.9}], "agreement": {"margin": 0.1, "all methods": {"on_each_member's_sign": {"agree": 2, "disagree": 0}, "on_each_pair's_order": {"agree": 1, "disagree": 0}}, "PBEsol against r²SCAN": {"on_each_member's_sign": {"agree": 2, "disagree": 0}, "on_each_pair's_order": {"agree": 1, "disagree": 0}, "mean_difference": -3.1, "mean_absolute_difference_as_percent_of_the_mean_size": 10.2, "mean_absolute_difference_in_changes_between_members_as_percent_of_their_mean_size": 27.5}, "RPBE against r²SCAN": {"on_each_member's_sign": {"agree": 2, "disagree": 0}, "on_each_pair's_order": {"agree": 1, "disagree": 0}, "mean_difference": -2.25, "mean_absolute_difference_as_percent_of_the_mean_size": 7.4, "mean_absolute_difference_in_changes_between_members_as_percent_of_their_mean_size": 25.5}, "LAK against r²SCAN": {"on_each_member's_sign": {"agree": 2, "disagree": 0}, "on_each_pair's_order": {"agree": 1, "disagree": 0}, "mean_difference": 0.85, "mean_absolute_difference_as_percent_of_the_mean_size": 2.8, "mean_absolute_difference_in_changes_between_members_as_percent_of_their_mean_size": 29.4}}}]}